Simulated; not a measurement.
{"formula": "Bi2GaAlO6", "space_group": "P2_1/c", "property": "electric field gradients and quadrupole couplings", "method": {"name": "r²SCAN", "program": "dft", "known_error": "In our tests on 74 crystals, 83 quadrupole couplings of various elements lay typically 10% from the measured ones, and within 25% four times in five, though small ones can be far off."}, "notes": ["The gradients are for atoms at rest. Vzz is the tensor's principal value of largest size. A coupling is the size of eQVzz/h, for the isotope's tabulated quadrupole moment Q (Stone, IAEA, INDC(NDS)-0833, 2021, and for Bi arXiv:2503.19488). A site's number counts its element's sites in the structure's order. The gradients are calculated with harder PAW data than usual, which can change the gradients at elements other than Bi by about a tenth.", "Spin–orbit coupling is left out, which can move the gradients at and beside Bi. In our tests it moved some heavy elements' by next to nothing, and Bi's in Bi₂Se₃ by over half.", "The remaining notes are on the crystal's structure and ground state.", "With spin–orbit coupling a gap in r²SCAN is usually too narrow, so it needn't be nearer the real one than the gap without."], "caution": "Some of these results are doubtful; see the notes after them.", "structure": {"cell": {"a": 5.373, "b": 5.473, "c": 9.345, "beta": 125.06}, "sites": [["Bi", "4e", 0.2438, 0.0435, 0.7502], ["Ga", "2a", 0, 0, 0], ["Al", "2d", 0.5, 0, 0.5], ["O", "4e", 0.1768, 0.2065, 0.4625], ["O", "4e", 0.2575, 0.7152, 0.4619], ["O", "4e", 0.3297, 0.0191, 0.2547]], "relaxed_in": "r²SCAN", "starting_structure": "a calculated one from the Alexandria database"}, "values": {"sites": {"Bi": {"Vzz_1e21_V_per_m2": -13.4, "asymmetry": 0.16, "Vzz_axis": "at 46° to its shortest bond (to O)", "isotope": "209Bi", "quadrupole_coupling_size_MHz": 137, "highest_NQR_line_MHz": 22.7}, "Ga": {"Vzz_1e21_V_per_m2": -0.2, "asymmetry": 0.85, "isotope": "69Ga", "quadrupole_coupling_size_MHz": 0.846, "highest_NQR_line_MHz": 0.472}, "Al": {"Vzz_1e21_V_per_m2": 0.062, "asymmetry": 0.85, "isotope": "27Al", "quadrupole_coupling_size_MHz": 0.219, "highest_NQR_line_MHz": 0.059}, "O1": {"Vzz_1e21_V_per_m2": 2.74, "asymmetry": 0.43, "isotope": "17O", "quadrupole_coupling_size_MHz": 1.7, "highest_NQR_line_MHz": 0.492}, "O2": {"Vzz_1e21_V_per_m2": 2.64, "asymmetry": 0.38, "isotope": "17O", "quadrupole_coupling_size_MHz": 1.63, "highest_NQR_line_MHz": 0.477}, "O3": {"Vzz_1e21_V_per_m2": -2.38, "asymmetry": 0.95, "isotope": "17O", "quadrupole_coupling_size_MHz": 1.47, "highest_NQR_line_MHz": 0.393}}}, "ground_state": {"method": "r²SCAN", "program": "dft", "energy_above_hull_meV_per_atom": 80, "magnetic_order": "none"}, "notes_on_the_results": {"notes": ["By Löwdin's projections, Bi's p orbital along the axis of Vzz holds 0.52 electrons, and the two across it 0.49 each on average. These counts move charge from anions to cations, so they compare only between sites with like neighbours, and to about 0.03 electron. In our tests an imbalance of under 0.2 electron followed the gradient poorly.", "Where the asymmetry is near 1, Vzz's sign and axis say little.", "The remaining notes are on the crystal's structure and ground state.", "Without spin–orbit coupling, a wide gap in r²SCAN of an oxide of Bi is typically within about 10% of the measured edge of absorption."]}, "run_times": {"this_property": ["r²SCAN single point with electric field gradients (20 atoms, 200 k-points, 800 eV cutoff): 34 s on 16 vCPUs (AMD EPYC).", "r²SCAN single point (20 atoms, 200 k-points): 13 s on 16 vCPUs (AMD EPYC).", "Together these used 13 vCPU-minutes."]}}